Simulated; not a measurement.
{"formula": "Nb6MnRu", "space_group": "I4/mmm", "property": "relaxed structure and formation energy", "method": {"name": "r²SCAN", "program": "dft", "known_error": "On magnetic metals in our tests, it missed measured formation enthalpies by 0.08 eV per atom and volumes by 2% on average. Its competing phases and elements may have used any of our builds. Put on one zero, their energies agreed within 0.13 meV per atom in nine of ten, but about one magnetic run in fifty ended in another state."}, "notes": ["A learned potential took the relaxation's first steps, and DFT finished it. No distortion of lower symmetry was looked for, except any that an order of spins or orbitals brings, so the crystal may be unstable against one.", "The hull is built from a list of measured and predicted phases of these elements, in the same method. Most of those were relaxed by a learned potential and then loosely by DFT, which in a few left the potential's cell as it was.", "In our tests the cohesive energies of 22 transition metals missed by 0.4 eV per atom on average, and a compound carries its elements' errors in proportion.", "The states at the Fermi level are averaged over about 0.1 eV.", "A label such as Nb1 counts that element's sites, in the structure's order.", "The formation energy is relative to bcc Nb, antiferromagnetic δ-Mn (lower in r²SCAN than its usual form) and hcp Ru.", "Our list of phases has no other structure of this formula, so none was compared.", "r²SCAN can give a metal moments that are too large, or that the real one lacks, and can choose the wrong order."], "values": {"formation_energy_eV_per_atom": -0.088, "energy_above_hull_meV_per_atom": 55, "cohesive_energy_eV_per_atom": 6.1, "band_gap_eV": 0.0, "states_at_fermi_level_per_eV_per_atom": 0.65, "unenhanced_sommerfeld_coefficient_mJ_per_K2_per_mol_of_atoms": 1.53, "density_g_per_cm3": 8.81, "volume_Å3_per_atom": 16.82, "magnetic_order": "antiferromagnetic", "kind_of_order_is_decided_in_this_method": true, "net_moment_μB_per_formula_unit": 0.0, "dimensions_of_bonding": 3, "is_polar": false, "nearest_neighbours_Å": {"Nb–Mn": 2.77, "Nb–Ru": 2.77, "Nb–Nb": 2.79}, "neighbours": {"Nb1": "12 Nb (4 at 2.79, 4 at 2.84 and 4 at 3.23 Å), 1 Mn at 3.18 Å and 1 Ru at 3.26 Å", "Nb2": "2 Mn at 2.77 Å, 2 Ru at 2.77 Å and 10 Nb at 2.79 to 3.30 Å", "Mn": "10 Nb (8 at 2.77 and 2 at 3.18 Å) and 4 Ru at 3.23 Å", "Ru": "10 Nb (8 at 2.77 and 2 at 3.26 Å) and 4 Mn at 3.23 Å"}, "lowest_mixture_of_other_formulas": [{"formula": "Nb7Ru", "space_group": "I4/mmm", "share_of_atoms": 0.625, "formation_energy_eV_per_atom": -0.143, "structure_is_from": "Alexandria"}, {"formula": "NbMn2", "space_group": "Ama2", "share_of_atoms": 0.188, "formation_energy_eV_per_atom": -0.037}, {"formula": "Nb3Ru", "space_group": "P4/mmm", "share_of_atoms": 0.188, "formation_energy_eV_per_atom": -0.247, "structure_is_from": "OQMD"}], "energy_above_that_mixture_meV_per_atom": 55}, "structure": {"cell": {"a": 4.571, "c": 12.876}, "sites": [["Nb", "4e", 0, 0, 0.2468], ["Nb", "8g", 0, 0.5, 0.1219], ["Mn", "2a", 0, 0, 0], ["Ru", "2b", 0, 0, 0.5]], "relaxed_in": "r²SCAN", "before_relaxation": {"source": "a calculated one from the Alexandria database", "space_group": "I4/mmm", "cell": {"a": 4.548, "c": 13.02}, "sites": [["Nb", "4e", 0, 0, 0.2487], ["Nb", "8g", 0, 0.5, 0.1198], ["Mn", "2a", 0, 0, 0], ["Ru", "2b", 0, 0, 0.5]]}}, "run_times": {"relaxation_and_ground_state": ["The learned potential PET-OMat, first guess at the structure, which DFT may not use (8 atoms): 10 s on 4 vCPUs (AMD EPYC).", "r²SCAN single point, 6 runs (8 atoms): from 8 s (400 k-points, light settings) to 30 s (800 k-points, spin-polarised) on 4 vCPUs (AMD EPYC), summing to 92 s.", "r²SCAN single point, 4 runs (16 atoms, spin-polarised): from 12 s (200 k-points, light settings) to 31 s (288 k-points, light settings) on 16 vCPUs (AMD EPYC), summing to 73 s.", "r²SCAN relaxation, 3 runs (spin-polarised): from 12 s (8 atoms, 256 k-points, 6 steps) to 24 s (8 atoms, 800 k-points, 5 steps) on 16 vCPUs (AMD EPYC), summing to 52 s.", "r²SCAN relaxation (8 atoms, 256 k-points, 6 steps): 15 s on 4 vCPUs (AMD EPYC).", "r²SCAN single point with band energies (16 atoms, 324 k-points, bands at 103 k-points, spin-polarised): 36 s on 16 vCPUs (AMD EPYC).", "Together these used 51 vCPU-minutes."]}}